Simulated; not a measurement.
{"material": "amorphous SiO₂/largely crystalline HfO₂ with an oxide layer of 50% Pr and 50% W", "family": "dipole layers between amorphous silica and largely crystalline hafnia", "design": {"dopant": "Pr", "codopant": "W", "share": 50}, "added_cations_1e14_per_cm2": {"Pr": 3.63, "W": 3.63}, "method": "Learned potentials made this structure. NEP89 quenched the two films, and PET-MAD relaxed them, and then, with every mass set to 25 u, melted the middle of the stack at 5000 K, held it at 3200 K for 4.5 ps, cooled it to 1400 K in 9 ps and then to 100 K, and relaxed it. r²SCAN in our DFT code at 500 eV (PAW, Γ point, dipole correction) then relaxed it for up to 12 steps, towards 0.12 eV/Å. Atoms tagged 0 stayed where the potentials put them, and those tagged 2 moved as one body. The undoped stacks' and crystalline oxides' values were calculated beforehand in our DFT code, with the same PAW files. A threshold shift is the vacuum step of a blank, which is the same stack with a layer of HfO₂, less this stack's. The learned potential is poor for open 4f shells, so it melted La in place of Pr, and only the DFT relaxation tells the two apart. There Pr is trivalent, with its 4f electrons held in the core, so their levels are left out of the gap.", "check_against_measurements": "This method missed its check: for six elements, differences between mean shifts were 0.32 V off, where 0.25 was allowed and predicting no change gives 0.44. That supports a large change's direction, and not its size. The other quantities are unchecked. No measured shift was compared for Pr. No measured shift was compared for W.", "limits": "There is no silicon channel, gate metal or fixed charge, and the layer was put at the interface by hand. The potentials have no explicit long-range electrostatics. PET-MAD's energies favour large dipoles more than r²SCAN's do, so it probably exaggerates differences between layers. The slab's free faces can set its gap. The melt's height is fixed by an assumed volume for each oxide, which the added thickness mostly repeats.", "note": "This is one small glass. Its step scatters from glass to glass by 0.6 to 1.2 V, depending on the layer, so only the mean of many is a prediction. A state's shares are as our DFT code divides it among the atoms, and another division would give other shares.", "caution": "Some of these results are doubtful; see the notes after them.", "zero_of_the_shifts": "The blank only adds HfO₂ to HfO₂, which should shift nothing, yet its vacuum step lies 0.26 ± 0.05 V from that of the stack with no layer, for an unknown cause. So the zero of these shifts is unsure by about that much, and those from the blank were mostly more negative than the measured ones.", "threshold_shift_of_all_cells_V": {"mean": -0.408, "standard_error": 0.081, "cells": 127, "mean_from_the_stack_with_no_layer": -0.145}, "r2SCAN": {"vacuum_step_hafnia_less_silica_eV": -2.313, "slab_gap_eV": 2.647, "highest_filled_state_shares": {"O": 0.96, "Si": 0.02, "Hf": 0.01, "W": 0.0, "Pr": 0.0}, "lowest_empty_state_shares": {"O": 0.39, "Si": 0.0, "Hf": 0.06, "W": 0.55, "Pr": 0.0}, "threshold_shift_V": 1.344, "largest_force_left_eV_per_angstrom": 0.242, "dopants": {"Pr": {"effective_coordination_number": 6.24, "oxygen_bond_angstrom": 2.457, "share_of_its_oxygens_on_Si": 0.46, "share_of_its_oxygens_on_Hf": 0.54}, "W": {"effective_coordination_number": 4.28, "oxygen_bond_angstrom": 1.811, "share_of_its_oxygens_on_Si": 0.0, "share_of_its_oxygens_on_Hf": 0.47}}, "Si_O_Si_bridges": 40, "oxygens_on_one_Si": 16, "O_O_bonds": 0}, "structure_from_the_learned_potentials": {"cell_angstrom": [10.5, 10.5, 30.0], "elements": "O O O Si O O Si O O Si Si Si O O Si Si O Si O Si O Si Si Si O O Si O Si O O O Si Si O O Si O O Si O O Si O O O O O O O O O O Si O Si Si O O Si O O O O O O O O Si O O O O Hf Hf O O O O O O O O Hf Hf O O Hf O O O Hf O O O O Hf Hf O O O O Hf O Hf O O O Hf O Hf Hf O O O O O Hf Hf Hf O O O Hf Hf O O Hf O Hf O O O Hf O Hf O O O O Hf O Hf O O O O O O W O O O Pr O W O W O Pr W Pr O O O O O O O Pr", "tags": "01101111001111000100001000001101110101111011110100001100111001111000101021211221222121121211111111222211122221221211122112212211122222112112221111111111111111111111111111", "positions_angstrom": [[9.99, 1.163, 5.251], [6.066, 1.878, 10.217], [2.352, 9.108, 21.311], [6.334, 0.602, 7.041], [10.47, 8.466, 9.184], [9.634, 4.701, 11.833], [0.853, 3.183, 8.729], [6.591, 9.759, 13.32], [8.33, 4.993, 7.744], [7.31, 4.896, 9.008], [1.685, 1.916, 11.412], [4.271, 8.729, 9.682], [7.441, 10.263, 10.776], [1.413, 2.174, 9.823], [10.016, 8.405, 7.632], [2.273, 7.023, 6.861], [2.165, 5.665, 5.963], [6.409, 7.028, 11.163], [5.89, 4.426, 8.327], [10.462, 2.546, 6.04], [2.137, 4.033, 8.033], [7.879, 7.685, 5.818], [3.693, 4.214, 11.708], [8.198, 4.75, 6.127], [9.816, 9.944, 7.131], [5.176, 10.099, 6.489], [4.969, 8.501, 6.711], [7.59, 0.715, 6.023], [6.62, 3.041, 11.198], [7.013, 6.257, 9.88], [8.616, 7.689, 7.255], [5.255, 3.902, 11.486], [4.308, 4.327, 17.899], [7.659, 9.512, 12.146], [2.608, 6.528, 8.386], [7.646, 3.831, 10.18], [9.007, 10.452, 5.806], [3.539, 4.953, 16.625], [3.101, 4.886, 10.369], [6.291, 0.357, 9.844], [1.288, 6.665, 10.573], [3.49, 7.952, 6.267], [4.508, 6.429, 13.466], [7.646, 7.906, 11.816], [9.015, 10.032, 12.858], [2.727, 2.979, 12.054], [8.546, 9.016, 5.054], [10.189, 0.547, 14.982], [6.987, 0.029, 8.406], [0.841, 7.789, 6.91], [8.214, 6.169, 5.284], [1.482, 3.083, 5.68], [5.058, 7.809, 10.757], [5.988, 9.632, 16.813], [6.249, 7.796, 5.973], [5.566, 3.624, 6.928], [1.867, 5.563, 9.548], [5.875, 6.346, 12.562], [0.642, 8.841, 11.675], [2.477, 4.132, 6.448], [10.492, 2.224, 7.623], [7.275, 2.533, 12.574], [4.81, 10.232, 9.923], [2.658, 8.768, 9.796], [3.597, 5.148, 13.075], [5.664, 2.043, 7.241], [4.088, 3.887, 6.3], [4.992, 8.235, 8.3], [1.166, 8.241, 10.3], [6.736, 4.058, 5.88], [0.45, 4.626, 9.397], [9.41, 3.754, 5.697], [3.537, 0.334, 22.932], [8.421, 0.232, 20.759], [2.124, 5.59, 23.417], [0.478, 6.018, 14.058], [5.643, 0.417, 17.675], [8.745, 2.092, 24.896], [8.747, 9.088, 24.898], [7.826, 3.467, 18.944], [1.009, 0.341, 23.132], [6.26, 3.842, 23.132], [0.688, 9.092, 24.944], [4.255, 6.985, 16.972], [10.041, 0.34, 24.524], [7.687, 5.712, 21.264], [1.983, 2.305, 15.817], [2.126, 9.09, 23.417], [0.638, 6.175, 17.568], [8.746, 5.592, 24.899], [4.725, 9.154, 15.825], [8.529, 3.877, 20.82], [7.644, 2.106, 21.342], [5.157, 3.003, 17.829], [2.551, 7.311, 15.887], [2.2, 0.431, 11.685], [3.126, 7.23, 20.697], [6.273, 1.773, 18.963], [8.789, 7.335, 22.939], [3.495, 9.088, 24.89], [8.789, 0.336, 22.941], [0.687, 2.092, 24.945], [3.08, 8.831, 14.819], [3.334, 7.495, 18.742], [1.133, 3.95, 19.996], [6.261, 0.343, 23.131], [3.536, 3.838, 22.934], [1.008, 3.84, 23.129], [4.789, 7.34, 24.519], [10.143, 5.195, 20.7], [7.377, 9.092, 23.424], [2.124, 2.092, 23.416], [10.334, 10.402, 20.397], [5.935, 2.091, 24.945], [2.199, 5.418, 21.247], [5.29, 5.616, 18.172], [8.047, 8.782, 21.168], [4.788, 0.34, 24.517], [10.041, 3.84, 24.523], [0.554, 10.444, 12.789], [4.962, 2.241, 20.519], [1.01, 7.34, 23.131], [6.262, 7.342, 23.134], [3.961, 3.901, 20.95], [4.789, 3.84, 24.518], [5.936, 5.59, 24.946], [3.021, 0.243, 19.473], [1.344, 9.645, 19.508], [6.291, 0.11, 20.225], [7.376, 2.092, 23.424], [3.494, 2.089, 24.887], [3.496, 5.592, 24.888], [0.689, 5.59, 24.943], [10.041, 7.34, 24.523], [0.2, 1.161, 17.629], [9.528, 7.129, 20.973], [3.538, 7.336, 22.932], [8.997, 7.391, 16.231], [0.719, 7.681, 20.086], [8.786, 3.839, 22.941], [7.376, 5.591, 23.426], [5.935, 9.093, 24.945], [4.317, 0.003, 20.875], [3.097, 4.136, 19.055], [0.259, 1.842, 12.22], [6.037, 8.14, 17.557], [4.773, 8.559, 20.85], [10.046, 2.677, 20.152], [8.713, 7.088, 19.071], [9.918, 7.42, 17.702], [2.201, 2.692, 21.138], [0.116, 9.042, 17.86], [4.707, 5.769, 20.831], [1.419, 4.75, 15.724], [0.214, 3.726, 18.01], [1.172, 0.769, 16.045], [8.314, 0.996, 18.84], [9.347, 2.456, 18.072], [1.897, 10.336, 14.331], [7.992, 1.265, 14.314], [9.593, 4.985, 13.516], [6.294, 7.219, 19.808], [2.232, 10.043, 16.781], [9.976, 3.552, 14.552], [8.065, 5.747, 14.07], [7.29, 9.872, 15.912], [5.112, 6.528, 15.0], [3.684, 7.812, 13.263], [8.514, 2.513, 16.554], [7.154, 7.763, 14.607]]}, "structure_after_r2SCAN": {"cell_angstrom": [10.5, 10.5, 30.0], "elements": "O O O Si O O Si O O Si Si Si O O Si Si O Si O Si O Si Si Si O O Si O Si O O O Si Si O O Si O O Si O O Si O O O O O O O O O O Si O Si Si O O Si O O O O O O O O Si O O O O Hf Hf O O O O O O O O Hf Hf O O Hf O O O Hf O O O O Hf Hf O O O O Hf O Hf O O O Hf O Hf Hf O O O O O Hf Hf Hf O O O Hf Hf O O Hf O Hf O O O Hf O Hf O O O O Hf O Hf O O O O O O W O O O Pr O W O W O Pr W Pr O O O O O O O Pr", "tags": "01101111001111000100001000001101110101111011110100001100111001111000101021211221222121121211111111222211122221221211122112212211122222112112221111111111111111111111111111", "positions_angstrom": [[9.99, 1.163, 5.251], [6.144, 1.852, 10.188], [2.888, 8.446, 21.36], [6.334, 0.602, 7.041], [10.486, 8.467, 9.181], [10.109, 4.44, 11.773], [0.784, 3.248, 8.714], [6.731, 9.902, 13.379], [8.33, 4.993, 7.744], [7.31, 4.896, 9.008], [1.4, 2.051, 11.548], [4.309, 8.677, 9.708], [7.592, 10.303, 10.783], [1.182, 2.34, 9.963], [10.016, 8.405, 7.632], [2.273, 7.023, 6.861], [2.165, 5.665, 5.963], [6.422, 6.962, 11.108], [5.89, 4.426, 8.327], [10.462, 2.546, 6.04], [2.137, 4.033, 8.033], [7.879, 7.685, 5.818], [3.575, 4.153, 11.766], [8.198, 4.75, 6.127], [9.816, 9.944, 7.131], [5.176, 10.099, 6.489], [4.969, 8.501, 6.711], [7.59, 0.715, 6.023], [6.568, 3.0, 11.243], [7.094, 6.324, 9.791], [8.616, 7.689, 7.255], [5.072, 3.64, 11.542], [4.7, 3.923, 17.981], [7.717, 9.541, 12.16], [2.608, 6.528, 8.386], [7.551, 3.917, 10.283], [9.007, 10.452, 5.806], [3.932, 4.525, 16.695], [3.037, 4.828, 10.408], [6.374, 0.325, 9.874], [1.319, 6.656, 10.561], [3.49, 7.952, 6.267], [4.848, 6.206, 13.512], [7.527, 7.945, 11.847], [9.128, 9.852, 12.903], [2.391, 3.158, 12.271], [8.546, 9.016, 5.054], [10.492, 0.426, 14.92], [6.987, 0.029, 8.406], [0.841, 7.789, 6.91], [8.214, 6.169, 5.284], [1.482, 3.083, 5.68], [5.002, 7.637, 10.747], [6.365, 9.227, 16.947], [6.249, 7.796, 5.973], [5.566, 3.624, 6.928], [1.855, 5.556, 9.517], [6.035, 6.04, 12.408], [0.736, 8.794, 11.653], [2.477, 4.132, 6.448], [10.492, 2.224, 7.623], [7.272, 2.514, 12.6], [4.936, 10.124, 10.072], [2.695, 8.785, 9.785], [3.713, 5.062, 13.193], [5.664, 2.043, 7.241], [4.088, 3.887, 6.3], [4.992, 8.235, 8.3], [1.207, 8.222, 10.251], [6.736, 4.058, 5.88], [0.379, 4.742, 9.248], [9.41, 3.754, 5.697], [4.067, -0.351, 22.964], [8.913, -0.436, 20.727], [2.654, 4.906, 23.449], [0.968, 6.037, 13.78], [5.971, 0.032, 17.762], [9.275, 1.407, 24.928], [9.277, 8.403, 24.93], [8.276, 2.912, 19.037], [1.539, -0.344, 23.163], [6.79, 3.158, 23.164], [1.217, 8.407, 24.975], [4.66, 6.613, 17.022], [10.571, -0.344, 24.556], [8.183, 5.062, 21.293], [2.28, 2.049, 15.661], [2.655, 8.406, 23.449], [0.762, 5.527, 16.997], [9.276, 4.908, 24.931], [5.11, 8.671, 15.97], [9.035, 3.222, 20.886], [8.12, 1.437, 21.37], [5.642, 2.654, 18.128], [2.973, 6.903, 15.86], [2.136, 0.631, 11.716], [3.623, 6.554, 20.727], [6.734, 1.242, 19.095], [9.318, 6.65, 22.971], [4.025, 8.404, 24.922], [9.319, -0.349, 22.972], [1.216, 1.407, 24.976], [3.394, 8.573, 14.972], [3.603, 7.077, 18.771], [1.584, 3.299, 20.087], [6.791, -0.342, 23.163], [4.065, 3.153, 22.966], [1.537, 3.156, 23.161], [5.318, 6.656, 24.55], [10.636, 4.556, 20.806], [7.907, 8.407, 23.456], [2.653, 1.407, 23.448], [10.77, 9.53, 20.265], [6.464, 1.406, 24.977], [2.72, 4.735, 21.337], [5.662, 5.248, 18.209], [8.508, 8.116, 21.214], [5.318, -0.345, 24.549], [10.571, 3.155, 24.555], [0.69, 10.313, 12.819], [5.398, 1.51, 20.668], [1.54, 6.655, 23.162], [6.792, 6.658, 23.165], [4.436, 3.229, 20.956], [5.318, 3.156, 24.55], [6.465, 4.906, 24.978], [3.498, -0.472, 19.48], [1.909, 8.82, 19.473], [6.804, -0.549, 20.223], [7.905, 1.407, 23.455], [4.023, 1.404, 24.919], [4.025, 4.907, 24.92], [1.218, 4.905, 24.975], [10.57, 6.655, 24.555], [0.581, 0.679, 17.542], [10.044, 6.505, 20.954], [4.067, 6.652, 22.964], [9.158, 7.162, 16.162], [1.32, 6.912, 20.212], [9.316, 3.154, 22.972], [7.906, 4.907, 23.457], [6.465, 8.408, 24.977], [4.801, -0.684, 20.879], [3.486, 3.638, 19.113], [0.033, 1.712, 12.379], [6.409, 7.768, 17.748], [5.276, 7.87, 20.856], [10.522, 1.99, 20.248], [9.262, 6.498, 19.027], [10.247, 6.857, 17.476], [2.705, 2.02, 21.172], [0.776, 8.281, 17.744], [5.199, 5.097, 20.811], [2.097, 4.53, 15.19], [0.565, 3.229, 18.187], [1.529, 0.494, 15.928], [8.758, 0.453, 18.844], [9.762, 1.947, 18.074], [2.108, 9.943, 14.265], [8.275, 1.226, 14.208], [10.028, 5.03, 13.379], [6.841, 6.576, 19.852], [2.71, 9.811, 16.633], [10.371, 3.685, 14.541], [8.493, 5.884, 13.733], [7.611, 9.521, 15.992], [5.547, 6.143, 14.996], [4.21, 7.691, 13.407], [8.922, 2.111, 16.558], [7.375, 7.71, 14.495]]}, "notes_on_the_results": {"known_limit": "Where our DFT code holds a lanthanide's 4f shell in the core, it uses pslibrary's PAW files with an added f projector. That projector was set by agreement with VASP, so a repeat in VASP isn't wholly independent. "}, "run_times": ["melt and quench of 2 cells with the learned potential PET-MAD, 64 runs (170 atoms): 2,576 to 5,684 s each on 4 vCPUs (AMD EPYC, Intel Xeon).", "r²SCAN relaxation in our DFT code, 128 runs (170 atoms): 158 to 1,750 s each on 16 vCPUs (AMD EPYC, Intel Xeon).", "HSE06 single point in our DFT code, 4 runs (170 atoms): 580 to 999 s each on 16 vCPUs (AMD EPYC, Intel Xeon)."]}